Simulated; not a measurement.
{"formula": "Nb2VFe3", "space_group": "P6_3/mmc", "property": "magnetic ground state among collinear orders", "method": {"name": "r²SCAN", "program": "dft", "known_error": "On metals of V to Ni other than oxides and halides in our tests, it told rightly whether a magnet has a net moment or is an antiferromagnet in 82 of 96, made strong magnets' net moments 14% too large on average, and gave moments to 13 of 22 that have no magnetic order. Its competing phases and elements may have used any of our builds. Put on one zero, their energies agreed within 0.13 meV per atom in nine of ten, but about one magnetic run in fifty ended in another state."}, "notes": ["The moments are spins alone, and a site's is that within a sphere whose radius is about 0.4 of its atom's shortest bond.", "Plain r²SCAN's moments in the antiferromagnetic metals that we tested were about right where the measured ones are large, but 1 to 2 μB too high where those are about 2 μB or less. Plain r²SCAN also gives moments, small or large, to many metals that have no magnetic order."], "caution": "Some of these results are doubtful; see the notes after them.", "values": {"magnetic_order": "antiferromagnetic", "kind_of_order_is_decided_in_this_method": true, "net_moment_μB_per_formula_unit": 0.0, "site_moments_μB": {"Nb": [0.05, -0.05], "Fe": [2.41, -2.41]}, "list_of_orders": [{"order": "the ground state's order (spins opposed in none of the Fe–Fe pairs at 2.40 Å and half at 4.26 Å)", "energy_meV_per_magnetic_atom": -35}, {"order": "Fe opposed to V (spins opposed in none of the Fe–Fe pairs at 2.40 Å, all of the Fe–V pairs at 2.47 Å and none of the Fe–Fe pairs at 4.26 Å) (1.0 μB on V)", "energy_meV_per_magnetic_atom": 0}, {"order": "spins opposed in 2/3 of the Fe–Fe pairs at 2.40 Å, all of the Fe–V pairs at 2.47 Å and 1/3 of the Fe–Fe pairs at 4.26 Å (0.8 μB on V)", "energy_meV_per_magnetic_atom": 57}, {"order": "spins opposed in all of the Fe–Fe pairs at 2.40 Å and all at 4.26 Å (2.3 μB on only 2/3 of the Fe)", "energy_meV_per_magnetic_atom": 228}]}, "structure": {"cell": {"a": 4.881, "c": 8.089}, "sites": [["Nb", "4f", "1/3", "2/3", 0.0611], ["V", "2a", 0, 0, 0], ["Fe", "6h", 0.8311, 0.6622, 0.25]], "relaxed_in": "r²SCAN", "starting_structure": "a calculated one from the Open Quantum Materials Database"}, "ground_state": {"method": "r²SCAN", "program": "dft", "energy_above_hull_meV_per_atom": 0}, "notes_on_the_results": {"notes": ["By their coarse meshes of k-points, the list's energies can be several meV off.", "Spins are parallel out to 4.23 Å, and opposed in all of the Fe–Fe pairs at 4.29 Å and in none at 4.88 Å. The spins form alternating (001) layers, 4.0 Å apart.", "This is the lowest state found from 26 collinear starts. The list's distances and energies, per Fe, are from rougher runs with fewer k-points, on the structure relaxed from parallel spins. With the two compared states relaxed and with the full k-points, this state lies 43 meV per Fe below the state that parallel spins led to. Some spins of a parallel start turned over by themselves, so there is no relaxed parallel state to compare with. The list leaves out further states, from +101 up."]}}